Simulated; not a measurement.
{"formula": "NaLi2VBr6", "space_group": "R3", "property": "magnetic ground state among collinear orders", "method": {"name": "r²SCAN+U+rVV10 (U = 1 eV on V)", "program": "dft", "known_error": "On oxides and halides with a U in our tests, it told rightly whether a magnet has a net moment or is an antiferromagnet in 158 of 184, missed measured ordered moments by 0.3 μB on average, and gave an order to 10 of 11 that really have none. Its competing phases and elements may have used any of our builds. Put on one zero, their energies agreed within 0.13 meV per atom in nine of ten, but about one magnetic run in fifty ended in another state."}, "notes": ["The moments are spins alone, and a site's is that within a sphere whose radius is about 0.4 of its atom's shortest bond.", "In our tests on five chlorides and bromides, the gap in r²SCAN with a U was up to 1.5 eV too narrow."], "caution": "Some of these results are doubtful; see the notes after them.", "structure": {"cell": {"a": 6.751, "c": 18.594}, "sites": [["Na", "3a", 0, 0, 0], ["Li", "3a", 0, 0, 0.1872], ["Li", "3a", 0, 0, 0.6964], ["V", "3a", 0, 0, 0.5086], ["Br", "9b", 0.0171, 0.3461, 0.101], ["Br", "9b", 0.0418, 0.6868, 0.2586]], "relaxed_in": "r²SCAN+U+rVV10 (U = 1 eV on V)", "starting_structure": "a calculated one from the Alexandria database"}, "values": {"magnetic_order": "ferromagnetic", "kind_of_order_is_decided_in_this_method": true, "net_moment_μB_per_formula_unit": 2.0, "magnetisation_T": 0.095, "site_moments_μB": {"V": 1.86}, "list_of_orders": [{"order": "parallel spins", "energy_meV_per_magnetic_atom": 0}, {"order": "spins opposed in 2/3 of the V–V pairs at 6.75 Å and 1/3 at 7.32 Å", "energy_meV_per_magnetic_atom": 0.5}, {"order": "spins opposed in 2/3 of the V–V pairs at 6.75 Å and 2/3 at 7.32 Å", "energy_meV_per_magnetic_atom": 0.9}, {"order": "spins opposed in none of the V–V pairs at 6.75 Å and all at 7.32 Å", "energy_meV_per_magnetic_atom": 1.1}]}, "ground_state": {"method": "r²SCAN+U+rVV10", "program": "dft", "energy_above_hull_meV_per_atom": 32}, "notes_on_the_results": {"notes": ["By their coarse meshes of k-points, the list's energies can be several meV off.", "This is the lowest state found from five collinear starts. The list's distances and energies, per V, are from rougher runs with fewer k-points, on the structure relaxed from parallel spins. With the full k-points, and relaxed only where that promised a gain, the best other state lies 0.5 meV per V higher. The list leaves out the state without moments, which lies at +2034.", "The electrons with a U may settle in several states, and this is the lowest that a search found in this cell."]}}